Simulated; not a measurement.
{"formula": "Sn3(BF4)F5", "space_group": "P2_1/c", "property": "relaxed structure and formation energy", "method": {"name": "r²SCAN+rVV10", "program": "dft", "known_error": "On layered crystals in our tests, it missed measured formation enthalpies by 0.08 eV per atom and volumes by 1.9% on average; but in 131 F-rich crystals, r²SCAN+rVV10, mostly without a U, made every volume smaller than the measured one, by 6% on average. Its competing phases and elements may have used any of our builds. Put on one zero, their energies agreed within 0.13 meV per atom in nine of ten, but about one magnetic run in fifty ended in another state."}, "notes": ["The values with spin–orbit coupling rest on a further run, with no atom moved. All the others leave it out.", "The hull is built from a list of measured and predicted phases of these elements, in the same method. Most of those were relaxed by a learned potential and then loosely by DFT, which in a few left the potential's cell as it was.", "A label such as Sn1 counts that element's sites, in the structure's order.", "Our list of phases has no other structure of this formula, so none was compared.", "The gap of a halide in r²SCAN+rVV10 is typically 25 to 35% too narrow, by our tests."], "caution": "Some of these results are doubtful; see the notes after them.", "structure": {"cell": {"a": 9.929, "b": 7.467, "c": 10.668, "beta": 98.03}, "sites": [["Sn", "4e", 0.0555, 0.1576, 0.1805], ["Sn", "4e", 0.2132, 0.6371, 0.0604], ["Sn", "4e", 0.3228, 0.1094, 0.9415], ["B", "4e", 0.4154, 0.5936, 0.8038], ["F", "4e", 0.0489, 0.6115, 0.9066], ["F", "4e", 0.0699, 0.7317, 0.1732], ["F", "4e", 0.18, 0.1249, 0.773], ["F", "4e", 0.1708, 0.5895, 0.4753], ["F", "4e", 0.1872, 0.2742, 0.0176], ["F", "4e", 0.3888, 0.0556, 0.3769], ["F", "4e", 0.3606, 0.5604, 0.6766], ["F", "4e", 0.3479, 0.7434, 0.8458], ["F", "4e", 0.4467, 0.1272, 0.6868]], "relaxed_in": "r²SCAN+rVV10", "before_relaxation": {"source": "a measured one from the Crystallography Open Database", "space_group": "P2_1/c", "cell": {"a": 10.772, "b": 7.638, "c": 10.328, "beta": 98.29}, "sites": [["Sn", "4e", 0.059, 0.161, 0.187], ["Sn", "4e", 0.2002, 0.6336, 0.0596], ["Sn", "4e", 0.3194, 0.0995, 0.943], ["B", "4e", 0.4012, 0.5673, 0.8021], ["F", "4e", 0.0377, 0.6165, 0.9064], ["F", "4e", 0.0678, 0.7343, 0.1725], ["F", "4e", 0.1776, 0.1279, 0.7787], ["F", "4e", 0.1802, 0.6022, 0.4755], ["F", "4e", 0.1953, 0.2484, 0.0306], ["F", "4e", 0.3423, 0.0614, 0.3485], ["F", "4e", 0.3733, 0.5926, 0.6757], ["F", "4e", 0.3749, 0.7226, 0.8623], ["F", "4e", 0.4651, 0.0545, 0.6762]]}}, "values": {"formation_energy_eV_per_atom": -2.669, "energy_above_hull_meV_per_atom": 0, "cohesive_energy_eV_per_atom": 4.57, "band_gap_eV": 4.65, "gap_is_direct": false, "least_direct_gap_eV": 4.69, "density_g_per_cm3": 4.56, "volume_Å3_per_atom": 15.06, "magnetic_order": "none", "formation_energy_with_spin_orbit_eV_per_atom": -2.661, "band_gap_with_spin_orbit_eV": 4.62, "least_direct_gap_with_spin_orbit_eV": 4.65, "dimensions_of_bonding": 2, "is_polar": false, "nearest_neighbours_Å": {"B–F": 1.38, "Sn–F": 2.07}, "neighbours": {"Sn1": "5 F (3 at 2.15 to 2.20 and 2 at 2.47 to 2.65 Å) [4 more F at 3.15 to 3.24 Å]", "Sn2": "4 F (3 at 2.11 to 2.25 and 1 at 2.75 Å) [distorted SnF₃ trigonal pyramid; 2 more F at 2.88 to 2.92 Å]", "Sn3": "5 F (3 at 2.07 to 2.18 and 2 at 2.70 to 2.79 Å) [SnF₃ trigonal pyramid; 1 more F at 2.94 Å]", "B": "4 F (1 at 1.38 and 3 at 1.41 Å)", "F1, F2 and F3": "2 Sn at 2.11 to 2.20 Å (122 to 145° apart)", "F4": "3 Sn (1 at 2.18, 1 at 2.25 and 1 at 2.65 Å, the nearest two 126° apart)", "F5": "3 Sn (1 at 2.07, 1 at 2.47 and 1 at 2.75 Å)", "F6 and F7": "1 B at 1.41 Å and 1 Sn at 2.70 to 2.79 Å (B–F–Sn 158 to 161°)", "F8 and F9": "1 B at 1.38 to 1.41 Å"}, "shortest_distances_of_other_pairs_Å": {"Sn–Sn": 3.76}, "lowest_mixture_of_other_formulas": [{"formula": "Sn2(BF4)F3", "space_group": "Pnma", "share_of_atoms": 0.513, "formation_energy_eV_per_atom": -2.733, "structure_is_from": "the Materials Project"}, {"formula": "Sn5(BF4)F9", "space_group": "P2_1/c", "share_of_atoms": 0.487, "formation_energy_eV_per_atom": -2.598, "structure_is_from": "the Materials Project"}], "energy_above_that_mixture_meV_per_atom": -1}, "measured": ["Measured at an unlisted temperature: a = 10.772 Å, b = 7.638 Å, c = 10.328 Å and β = 98.29° (Bönisch and Bergerhoff, Zeitschrift für anorganische und allgemeine Chemie, 1981; COD 1511127). The relaxed volume is 6.9% smaller. In the measured cell, the relaxed fractional coordinates put the farthest atom 0.60 Å from its measured place. One B atom's 4 nearest F in the measured crystal lie at a mean of 1.36 Å, and in the relaxed one the same atoms lie at a mean of 1.40 Å. Either the calculation or the measurement may be at fault, since published coordinates are often much less sure than the cell.", "Measured: volume 16.17 Å³/atom (diffraction)."], "notes_on_the_results": {"notes": ["DFT reaches this structure both by itself and after a learned potential has taken the relaxation's first steps. No distortion of lower symmetry was looked for, except any that an order of spins or orbitals brings, so the crystal may be unstable against one.", "The crystal's relaxation moved far from the starting structure.", "Its volume ends 7% smaller and its cell's a ends 8% shorter than in the measured structure from which it began. The calculation leaves out thermal and zero-point expansion.", "Through its 5 F, Sn1 shares an edge with 1 Sn, and corners with 5 Sn (Sn–F–Sn 106 to 145°). Through its 4 F, Sn2 shares an edge with 1 Sn, and corners with 4 Sn (Sn–F–Sn 106 to 145°). Through its 5 F, Sn3 shares corners with 5 Sn (Sn–F–Sn 120 to 133°) and 2 B. Through its 4 F, B shares corners with 2 Sn.", "The strongest bonds, judged by their lengths, form layers and separate BF₄ groups, and the shortest contact between those is F–F at 2.66 Å.", "The formation energy is relative to grey Sn, α-rhombohedral B and F₂ molecules.", "No moments survive from a start with parallel spins.", "The band gap is indirect, from a point near k = (0.5, 0.42, 0) to the zone-boundary point k = (0.5, 0, 0). The least direct gap lies at the zone-boundary point k = (0.5, 0, 0). Here k is in the reciprocal axes of the conventional cell."]}, "run_times": {"relaxation_and_ground_state": ["The learned potential PET-MAD, first guess at the structure, which DFT may not use (52 atoms): 19 s on 4 vCPUs (AMD EPYC).", "r²SCAN+rVV10 single point, 3 runs (52 atoms): from 8 s (12 k-points) to 23 s (18 k-points, spin-polarised) on 16 vCPUs (AMD EPYC), summing to 46 s.", "r²SCAN+rVV10 relaxation, 4 runs (52 atoms): from 12 s (12 k-points, 2 steps) to 54 s (18 k-points, 13 steps) on 16 vCPUs (AMD EPYC), summing to 2.2 min.", "r²SCAN+rVV10 single point with band energies, 3 runs (52 atoms, 18 k-points): from 37 s (bands at 34 k-points) to 46 s (bands at 52 k-points) on 16 vCPUs (AMD EPYC), summing to 2.1 min.", "r²SCAN+rVV10+SOC single point with band energies (52 atoms, 12 k-points, bands at 15 k-points): 63 s on 16 vCPUs (AMD EPYC).", "Together these used 99 vCPU-minutes."]}}